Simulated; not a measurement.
{"formula": "GdAg2", "space_group": "I4/mmm", "property": "relaxed structure and ground state", "method": {"name": "r²SCAN", "program": "ABINIT 10.8.3", "in_general": "The crystal is relaxed with density functional theory in ABINIT, a plane-wave PAW code, using r²SCAN, a meta-GGA functional, with spin. DFT starts from a learned potential's guess (PET-MAD or PET-OMat) where that lies near the starting structure, and from the starting structure too where the guess goes far. A few collinear magnetic orders are tried wherever a moment survives, and the relaxation keeps the starting symmetry unless such an order lowers it. All this is at 0 K, for perfectly ordered crystals, without zero-point energy, spin–orbit coupling, a Hubbard U or long-range dispersion forces. ABINIT's PAW files are the JTH set, which was made with PBE."}, "values": {"volume_Å3_per_atom": 21.83, "density_g_per_cm3": 9.46, "formation_energy_eV_per_atom": -0.244, "band_gap_eV": 0.0, "magnetic_order": "antiferromagnetic", "net_spin_moment_μB_per_formula_unit": 0.0, "largest_atomic_spin_moment_μB": 7.15}, "structure": {"cell": {"a": 3.744, "c": 9.342}, "sites": [["Gd", "2a", 0, 0, 0], ["Ag", "4e", 0, 0, 0.327]], "relaxed_in": "r²SCAN", "starting_structure": "a measured one from the Crystallography Open Database", "before_relaxation": {"space_group": "I4/mmm", "cell": {"a": 3.743, "c": 9.352}, "sites": [["Gd", "2a", 0, 0, 0], ["Ag", "4e", 0, 0, 0.327]]}}, "measured": ["Measured at an unlisted temperature: a = 3.743 Å and c = 9.352 Å (Gignoux et al., Journal of Magnetism and Magnetic Materials, 1991; COD 1509804). The relaxed volume is 0.1% smaller. In the measured cell, the relaxed fractional coordinates put every atom within 0.01 Å of its measured place."], "notes_on_the_results": {"notes": ["Relaxed GdAg₂: space group I4/mmm, 3 atoms in the primitive cell, 21.83 Å³ per atom, 9.46 g/cm³", "Neighbours: Gd has 10 Ag (2 at 3.06 and 8 at 3.10 Å) and 4 Gd at 3.74 Å. Ag has 5 Ag (4 at 3.01 and 1 at 3.23 Å) and 5 Gd (1 at 3.06 and 4 at 3.10 Å).", "Formation energy: −0.244 eV per atom, from ferromagnetic hcp Gd (space group P6_3/mmc) and fcc Ag (space group Fm-3m).", "Magnetism: antiferromagnetic, with no net moment. Spins are opposed in all of the Gd–Gd pairs at 3.74 Å and in none at 5.30 Å. The spins form alternating (110) layers, 2.6 Å apart. The moments within atomic spheres, whose radii are about 0.4 of each atom's shortest bond and so grow with it, are Gd ±7.15 μB.", "This is the lowest state found from four collinear starts. On the structure relaxed from parallel spins, rougher runs with fewer k-points give the states these energies in meV per Gd, by the share of Gd–Gd pairs that are opposed: this order (all at 3.74 Å and half at 5.37 Å), −12.2; half at 3.74 Å and half at 5.37 Å, −8.3; none at 3.74 Å and all at 5.37 Å, −0.1; parallel, 0. With the full k-points, and relaxed only where that promised a gain, this state lies 13.2 meV per Gd below parallel spins. This order promised next to none, so its structure is the one to which the parallel start relaxed.", "Band gap (r²SCAN): none, so it is a metal. The density of states at the Fermi level, averaged over about 0.1 eV, is 0.36 per eV per atom."]}, "run_times": {"this_calculation": ["ABINIT, r²SCAN single point, 8 runs (spin-polarised): from 1.8 min (3 atoms, 75 k-points, light settings) to 20 min (6 atoms, 800 k-points) on 16 vCPUs (AMD EPYC), summing to 66 min.", "The learned potential PET-OMat, finite-difference Hessian to precondition DFT's relaxation, 2 runs (3 atoms): 7 to 8 s each on 4 vCPUs (Intel Xeon).", "ABINIT, r²SCAN relaxation, 2 runs (3 atoms, spin-polarised, 3 steps): 4.5 min (288 k-points) and 36 min (1,600 k-points) on 16 vCPUs (AMD EPYC).", "ABINIT, r²SCAN single point with band energies (6 atoms, 800 k-points, bands at 166 k-points, spin-polarised): 23 min on 16 vCPUs (AMD EPYC).", "Together these used 35 vCPU-hours."]}}